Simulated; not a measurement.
{"formula": "Zr2TiAuO", "space_group": "P4/mmm", "property": "optical response and colour of a metal", "method": {"name": "r²SCAN", "program": "dft", "known_error": "In our tests on 21 metals, its reflectance near 633 nm missed the measured one by 4 percentage points in the median, but by 19 to 28 in copper, TiN and AuAl₂, and in an earlier test by 38 in VN."}, "notes": ["The spectrum is that of independent particles, without local fields or spin–orbit coupling. The free electrons' damping isn't calculated, but taken as 0.1 eV. The transitions between bands are smeared by 0.1 eV, and their lifetimes, which would smooth peaks and dips, are left out.", "A reflectance is a flat surface's at normal incidence, and the colour is that of its mirror reflection in daylight. They and ε are means over polarisations. The film is free-standing and has that mean ε, and the sunlight is AM1.5G. The sphere is far smaller than the wavelength, and a value for a range is a mean over photon energy.", "The lowest plasmon is taken as the first energy at which ε₁ rises through zero with an ε₂ under 2, or under 5 if that zero is sharp. The strongest peak of energy loss can lie far higher. Over 8 eV ε₁ often grazes zero, so the plasmon can be many eV wide, and another zero could have counted. Its energy hasn't been tested against measurement.", "The remaining notes are on the crystal's structure and ground state.", "r²SCAN can give a metal moments that are too large, or that the real one lacks, and can choose the wrong order."], "caution": "Some of these results are doubtful; see the notes after them.", "values": {"unscreened_plasma_energy_of_free_electrons_eV": 3.17, "polarisation_of_plasmon_and_onset": "across c", "lowest_plasmon_eV": 15.7, "interband_onset_eV": null, "reflectance_percent": {"450 nm": 55, "550 nm": 54, "633 nm": 56, "650 nm": 57}, "permittivity_at_633_nm": {"ε1": -2.0, "ε2": 21}, "interband_ε2": {"0.5 eV": 64, "0.75 eV": 44, "1 eV": 34, "1.25 eV": 28, "1.5 eV": 25, "2 eV": 20, "3 eV": 11, "5 eV": 7.0}, "plasmonic_quality_−ε1/ε2_at_633_nm": 0.1, "colour_CIELAB": {"L*": 79, "a*": 2, "b*": 0, "C*": 2}, "sunlight_absorbed_by_an_opaque_piece_percent": 43, "daylight_through_a_10_nm_film_percent": 24, "width_of_hyperbolic_range_eV": null, "absorption_of_a_small_sphere_in_water_um2_per_um3": {"400 to 700 nm": 17, "700 to 1350 nm": 5.0}, "mean_interband_ε2_from_800_to_2500_nm": 37}, "structure": {"cell": {"a": 4.467, "c": 4.088}, "sites": [["Zr", "2e", 0, 0.5, 0.5], ["Ti", "1a", 0, 0, 0], ["Au", "1c", 0.5, 0.5, 0], ["O", "1b", 0, 0, 0.5]], "relaxed_in": "r²SCAN", "starting_structure": "a calculated one from the Alexandria database"}, "ground_state": {"method": "r²SCAN", "program": "dft", "energy_above_hull_meV_per_atom": 45, "magnetic_order": "antiferromagnetic"}, "notes_on_the_results": {"notes": ["The free electrons' plasma energy is 3.17 eV (3.5 across c and 2.3 along c). The plasmon is given for light polarised across c, where the crystal conducts best. That polarisation's ε₁ first rises through zero at 3.38 eV, but with an ε₂ of 7.4 that is too damped to count as a plasmon. The lowest zero that is sharp, or has little loss, is the plasmon at 15.70 eV.", "Up to 8 eV, the mean ε₂ of the transitions between bands has local peaks of 9.8 at 3.9 eV and 8.8 at 5.9 eV. For light polarised across c, the ε₂ of the transitions between bands is already over 1 at 0.3 eV, the lowest energy that is looked at, so no onset is given. A clear window, in which it stays under 1 just above the plasmon, is looked for only where the plasmon lies under 5 eV.", "At 633 nm, by axis, ε is −4.1 + 20i across c and 2.3 + 23i along c. Depending on the polarisation, the reflectance runs from 54 to 59%, a contrast of 5 points.", "Between 0.5 and 5 eV, a small sphere of it in water absorbs with its most prominent peak at 3.40 eV, where its cross-section for each volume is 42 μm² per μm³ and ε is −3.1 + 7.9i for the polarisation that absorbs most. By 5 eV that cross-section has risen further, to 52. The sphere's plasmon needs ε₁ near −3.5 and a small ε₂.", "From 0.3 eV, the lowest energy that is looked at, to 2.12 eV, ε₁ is negative for one polarisation and positive for another, and that is the widest of several such stretches. But to count as hyperbolic it has to be larger in size than ε₂ in both, and no such range is 0.05 eV wide. Within that stretch it comes nearest at 0.31 eV, where ε is −68 + 100i across c and 20 + 96i along c.", "r²SCAN puts the filled d bands of Au too high, so any transitions from them begin too low, in a true metal by some tenths of an eV. These are the figures of the magnetic order that is given, and can change much with that order. The plasma energy and colour can be far off if the moments are false. Its magnetic order, with its orbitals, has less symmetry than the structure, and so adds to any difference between polarisations. Domains, or warmth, would average that part out.", "The order of its spins splits polarisations that the structure makes alike, so its contrast between polarisations and any hyperbolic range may owe something to that order, and aren't given as values.", "The remaining notes are on the crystal's structure and ground state.", "In its magnetic order, a distortion strains the crystal by up to 0.2%, which is averaged out in the structure that is given."]}, "run_times": {"this_property": ["r²SCAN single point with independent-particle optics (10 atoms, 512 k-points, 143 bands, k·p interpolation between the k-points, spin-polarised): 94 s on 16 vCPUs (AMD EPYC)."]}}